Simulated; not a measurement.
{"formula": "Mg2ScNbO6", "space_group": "R3", "property": "electronic permittivity and Born charges", "method": {"name": "HSE06 perturbation theory, with the ions held, on the structure from r²SCAN", "program": "dft", "known_error": "In our tests of HSE06 on 19 crystals without moments, the electronic permittivity was typically 2% from the measured one, and at worst 35% too low."}, "notes": ["The indices and the reflectance, at normal incidence, hold well below the gap and above the vibrations, and the polarisability is by Clausius and Mossotti's relation. A single permittivity is a mean over directions, and the single index and the reflectance follow from the mean electronic permittivity. The principal indices are listed lowest first, and the birefringence is their spread.", "Tensors have x along a and y in the plane of a and b, and a Born tensor is that of the atom at its site's listed position, with a row for each direction of the field. An element's sites are numbered in the structure's order.", "The structure's stability wasn't tested in HSE06.", "The remaining notes are on the crystal's structure and ground state.", "In a wide-gap oxide of Ti, V, Nb, Ta, Mo or W, the gap in r²SCAN is typically 0 to 15% below the measured edge of absorption, by our tests."], "structure": {"cell": {"a": 5.201, "c": 14.048}, "sites": [["Mg", "3a", 0, 0, 0], ["Mg", "3a", 0, 0, 0.4969], ["Sc", "3a", 0, 0, 0.7118], ["Nb", "3a", 0, 0, 0.2074], ["O", "9b", 0.0324, 0.3447, 0.2696], ["O", "9b", 0.0401, 0.6702, 0.7735]], "relaxed_in": "r²SCAN", "starting_structure": "a calculated one from the Alexandria database"}, "values": {"electronic_permittivity": 3.95, "refractive_index": 1.99, "principal_refractive_indices": [1.961, 2.0, 2.0], "birefringence": 0.04, "reflectance_below_the_gap": 0.109, "electronic_polarisability_Å3_per_formula_unit": 13.0, "electronic_permittivity_tensor": [[4.0, 0, 0], [0, 4.0, 0], [0, 0, 3.84]], "born_charges_e": [{"site": "Mg1", "mean": 2.17, "tensor": [[2.07, 0.33, 0], [-0.33, 2.07, 0], [0, 0, 2.36]]}, {"site": "Mg2", "mean": 2.04, "tensor": [[2.25, -0.16, 0], [0.16, 2.25, 0], [0, 0, 1.62]]}, {"site": "Sc", "mean": 4.19, "tensor": [[4.23, -0.73, 0], [0.73, 4.23, 0], [0, 0, 4.09]]}, {"site": "Nb", "mean": 6.22, "tensor": [[6.4, 0.6, 0], [-0.6, 6.4, 0], [0, 0, 5.87]]}, {"site": "O1", "mean": -2.44, "tensor": [[-1.84, 0.47, 0.35], [0.49, -3.25, -1.02], [0.45, -1.14, -2.24]]}, {"site": "O2", "mean": -2.43, "tensor": [[-2.87, 0.39, -0.99], [0.4, -2.02, 0.48], [-0.86, 0.5, -2.41]]}]}, "ground_state": {"method": "r²SCAN", "program": "dft", "energy_above_hull_meV_per_atom": 21, "magnetic_order": "none"}, "run_times": {"this_property": ["HSE06 single point (10 atoms, 25 k-points): 7 s on 16 vCPUs (AMD EPYC).", "HSE06 DFPT permittivity and Born charges with their ground state (10 atoms, 25 k-points, further k-points of its own for the field's response): 19 s on 16 vCPUs (AMD EPYC).", "Together these used 6.9 vCPU-minutes."]}}